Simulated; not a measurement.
{"formula": "LiLa2ReO6", "space_group": "P2_1/c", "property": "effective masses", "method": {"name": "r²SCAN without spin–orbit coupling or phonons, as the bare bands' conductivity masses, averaged over each edge's carriers at 300 K", "program": "The DFT code and BoltzTraP2 26.3.1", "known_error": "We have no test on magnets or on bands as narrow as its electrons' and holes', whose masses depend strongly on the functional, and whose real carriers often hop as small polarons."}, "notes": ["A carrier's mass is the harmonic mean over directions.", "The distance to the next band is the least at one k-point, among the states within 0.1 eV of the edge.", "The masses are averaged over magnetic domains.", "Spin–orbit coupling on its heavy atoms can change the masses markedly.", "The moments are held in their order, which a real crystal may have lost at 300 K. Another order, even of nearly the same energy, can halve or double a heavy mass.", "Values are capped at 50 mₑ. A heavier mass is only rough, and the interpolation's noise can make it far too light.", "The remaining notes are on the crystal's structure and ground state.", "The magnetic orders were compared without spin–orbit coupling, which is strong on Re, and can change which is lowest.", "r²SCAN can choose the wrong magnetic order, or give one to a crystal that really has none."], "caution": "Some of these results are doubtful; see the notes after them.", "values": {"electron_mass_mₑ": 10, "electron_masses_by_direction_mₑ": {"at 3° from the normal to the ab plane": 7.7, "along b": 11, "at 3° from a": 15}, "electron_density_of_states_mass_mₑ": 6.5, "effective_density_of_conduction_states_at_300_K_per_cm3": 4.1e+20, "distance_to_the_next_conduction_band_of_its_spin_eV": 0.0, "hole_mass_mₑ": 13, "hole_masses_by_direction_mₑ": {"at 22° from the normal to the bc plane": 7.2, "along b": 13, "at 2° from [10−1]": "over 50"}, "hole_density_of_states_mass_mₑ": 9.7, "effective_density_of_valence_states_at_300_K_per_cm3": 7.6e+20, "distance_to_the_next_valence_band_of_its_spin_eV": 0.0}, "structure": {"cell": {"a": 5.603, "b": 5.715, "c": 9.555, "beta": 125.19}, "sites": [["Li", "2a", 0, 0, 0], ["La", "4e", 0.2337, 0.0508, 0.747], ["Re", "2d", 0.5, 0, 0.5], ["O", "4e", 0.1653, 0.1995, 0.4541], ["O", "4e", 0.2637, 0.7224, 0.4551], ["O", "4e", 0.3449, 0.0192, 0.259]], "relaxed_in": "r²SCAN", "starting_structure": "a calculated one from the Materials Project"}, "ground_state": {"method": "r²SCAN", "program": "dft", "energy_above_hull_meV_per_atom": 35, "magnetic_order": "antiferromagnetic"}, "notes_on_the_results": {"notes": ["Holes: 7.16 mₑ at 22° from the normal to the bc plane, 12.7 along b and 51 at 2° from [10−1], with a harmonic mean of 12.6. Their density-of-states mass, with all bands and valleys, is 9.74 mₑ. At the edge's own wavevector, the next band of its spin lies 0.08 eV lower. Among the states within 0.1 eV of the edge, that vertical distance falls to zero.", "The gap of these bands, 0.40 eV, is well under HSE06's, 1.57, but HSE06 can overstate the gaps of such compounds, so either may be the nearer.", "The real crystal may be a metal, without these band edges.", "The magnetic cell is twice as large as the crystal's primitive cell. That folds the bands, so the next band can be the same one, brought from another wavevector.", "The remaining notes are on the crystal's structure and ground state.", "Without a U, the gap in r²SCAN of a compound with moments on an open d shell can be several times too narrow."]}, "run_times": {"this_property": ["r²SCAN single point with band energies, 5 runs (40 atoms, 96 k-points, spin-polarised): from 82 s (bands at 56 k-points) to 4.2 min (bands at 320 k-points) on 16 vCPUs (AMD EPYC), summing to 15 min.", "BoltzTraP2, band interpolation and Boltzmann transport (40 atoms, 12 bands, 428 irreducible k-points): 7 s on 4 vCPUs (AMD EPYC).", "Together these used 3.9 vCPU-hours."]}}